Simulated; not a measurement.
{"formula": "MgTiF6", "space_group": "Fm-3m", "property": "electronic permittivity and Born charges", "method": {"name": "HSE06 perturbation theory, with the ions held, on the structure from r²SCAN", "program": "dft", "known_error": "In our tests of HSE06 on 19 crystals without moments, the electronic permittivity was typically 2% from the measured one, and at worst 35% too low."}, "notes": ["The indices and the reflectance, at normal incidence, hold well below the gap and above the vibrations, and the polarisability is by Clausius and Mossotti's relation.", "Tensors have x along a and y in the plane of a and b, and a Born tensor is that of the atom at its site's listed position, with a row for each direction of the field.", "The remaining notes are on the crystal's structure and ground state.", "The gap of a halide in r²SCAN is typically 25 to 35% too narrow, by our tests."], "caution": "Some of these results are doubtful; see the notes after them.", "structure": {"cell": {"a": 7.688}, "sites": [["Mg", "4a", 0, 0, 0], ["Ti", "4b", 0.5, 0.5, 0.5], ["F", "24e", 0.2571, 0, 0]], "relaxed_in": "r²SCAN", "starting_structure": "a calculated one from the Alexandria database"}, "values": {"electronic_permittivity": 2.06, "refractive_index": 1.43, "principal_refractive_indices": [1.434, 1.434, 1.434], "birefringence": 0.0, "reflectance_below_the_gap": 0.032, "electronic_polarisability_Å3_per_formula_unit": 7.06, "electronic_permittivity_tensor": [[2.06, 0, 0], [0, 2.06, 0], [0, 0, 2.06]], "born_charges_e": [{"site": "Mg", "mean": 2.52}, {"site": "Ti", "mean": 4.42}, {"site": "F", "mean": -1.16, "tensor": [[-2.22, 0, 0], [0, -0.63, 0], [0, 0, -0.63]]}]}, "ground_state": {"method": "r²SCAN", "program": "dft", "energy_above_hull_meV_per_atom": 0, "magnetic_order": "none"}, "notes_on_the_results": {"notes": ["The structure's stability wasn't tested in HSE06. In r²SCAN a vibration at Γ is imaginary, at 33i cm⁻¹."]}, "run_times": {"this_property": ["HSE06 single point (8 atoms, 3×3×3 k-mesh): 6 s on 16 vCPUs (Intel Xeon).", "HSE06 DFPT permittivity and Born charges with their ground state (8 atoms, 3×3×3 k-mesh, further k-points of its own for the field's response): 17 s on 16 vCPUs (Intel Xeon).", "Together these used 6.1 vCPU-minutes."]}}